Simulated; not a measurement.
{"formula": "Al2Se3", "space_group": "P3m1", "property": "lattice thermal conductivity", "of": {"temperature_K": 600}, "method": {"name": "the phonons' Boltzmann equation with three-phonon, four-phonon and isotope scattering, and wave-like tunnelling between branches, on forces from r²SCAN+rVV10", "program": "The DFT code, phono3py 4.13 and FourPhonon 1.3, with our own scripts for the force constants", "known_error": "In our test of r²SCAN+rVV10 near 300 K on 14 crystals of layers or chains, and none of molecules, it was typically a factor of 1.4 from the measured value, and mostly too high."}, "notes": ["The conductivity is a mean over directions, for the perfect lattice as it is at 0 K, whether or not that survives to this temperature.", "The force constants were fitted to the forces in 166 randomly displaced supercells, with Born charges found by perturbation theory with r²SCAN.", "Across weak bonds the value is the least sure: in three layered crystals, other random supercells moved it by 11 to 24%, and the ratio of the best direction to the worst by up to 37%.", "The strongest bonds set the cubic forces' share, which says little of a loosely held atom.", "The carriers' medians are weighted by the heat that each mode carries, and that of the free path needn't be the product of the other two. These medians follow whichever modes still carry the heat, so more scattering can raise them.", "The carriers' speed along a direction is only its part that way, and the figures that name no direction are of the mean.", "Branches are counted from the lowest at each wavevector.", "The phonons' mesh has 2,527 wavevectors, and a listed mode's share of the heat is that of all its equivalent wavevectors together. The modes nearest Γ also stand for the longer waves that the mesh misses, so their shares, and those of the lowest frequencies, depend on the mesh.", "Tunnelling between branches is in the conductivity, and is left out of the shares of the heat and of the medians.", "An element's sites are numbered in the order in which the structure lists them.", "Wavevectors q are in the reciprocal axes of the conventional cell.", "The remaining notes are on the crystal's structure and ground state.", "The gap in r²SCAN+rVV10 is typically 20 to 30% too narrow, by our tests."], "caution": "Some of these results are doubtful; see the notes after them.", "values": {"conductivity_W_per_m_K": 3.6, "conductivity_by_axis_W_per_m_K": {"a": 5.0, "b": 5.0, "c": 0.84}, "isotopically_pure_conductivity_W_per_m_K": 3.7, "conductivity_in_100_nm_grains_W_per_m_K": 2.9, "conductivity_by_axis_within_one_100_nm_grain_W_per_m_K": {"a": 4.1, "b": 4.1, "c": 0.52}, "frequency_below_which_heat_is_carried_in_100_nm_grains_cm-1": {"50%": 75, "90%": 130}, "percent_of_heat_by_the_lowest_three_branches_in_100_nm_grains": 59, "lattice_thermal_diffusivity_mm2_per_s": 2.1, "isochoric_heat_capacity_MJ_per_m3_K": 1.76, "heat_carriers": {"median_free_path_nm": 16, "median_speed_km_per_s": 2.6, "median_lifetime_ps": 5.4, "percent_of_heat_capacity_that_carries_half_the_heat": 2.8}, "heat_carriers_along_the_best_direction": {"median_speed_km_per_s": 2.1, "median_lifetime_ps": 5.2, "percent_of_heat_capacity_that_carries_half_the_heat": 2.1}, "heat_carriers_along_the_worst_direction": {"median_speed_km_per_s": 1.8, "median_lifetime_ps": 39, "percent_of_heat_capacity_that_carries_half_the_heat": 0.05}, "frequency_below_which_heat_is_carried_cm-1": {"50%": 71, "90%": 123}, "percent_of_heat_by_frequency_cm-1": {"0 to 20": 9, "20 to 40": 18, "40 to 60": 15, "60 to 80": 19, "80 to 100": 18, "100 to 120": 9, "120 to 140": 5, "140 to 160": 2, "over 160": 3}, "percent_of_heat_by_branch": {"1": 18, "2": 24, "3": 22, "4": 14, "5": 13, "6": 3, "7 to 15": 6}, "modes_that_carry_the_most_heat": [{"branch": 3, "at": "q = (1/19, 0, 0)", "equivalent_wavevectors": 6, "frequency_cm-1": 29, "speed_km_per_s": 5.2, "lifetime_ps": 21, "percent_of_heat": 2.6}, {"branch": 2, "at": "q = (1/19, 0, 0)", "equivalent_wavevectors": 6, "frequency_cm-1": 17, "speed_km_per_s": 3.1, "lifetime_ps": 48, "percent_of_heat": 2.1}, {"branch": 3, "at": "q = (0, 1/19, 1/7)", "equivalent_wavevectors": 6, "frequency_cm-1": 29, "speed_km_per_s": 4.8, "lifetime_ps": 17, "percent_of_heat": 1.6}, {"branch": 3, "at": "q = (1/19, 0, 1/7)", "equivalent_wavevectors": 6, "frequency_cm-1": 31, "speed_km_per_s": 4.8, "lifetime_ps": 17, "percent_of_heat": 1.6}, {"branch": 2, "at": "q = (1/19, 0, 1/7)", "equivalent_wavevectors": 6, "frequency_cm-1": 17, "speed_km_per_s": 2.6, "lifetime_ps": 51, "percent_of_heat": 1.4}, {"branch": 1, "at": "q = (0, 1/19, 1/7)", "equivalent_wavevectors": 6, "frequency_cm-1": 18, "speed_km_per_s": 2.6, "lifetime_ps": 46, "percent_of_heat": 1.2}, {"branch": 2, "at": "q = (1/19, 1/19, 1/7)", "equivalent_wavevectors": 12, "frequency_cm-1": 31, "speed_km_per_s": 3.3, "lifetime_ps": 15, "percent_of_heat": 1.1}, {"branch": 2, "at": "q = (0, 1/19, 1/7)", "equivalent_wavevectors": 6, "frequency_cm-1": 20, "speed_km_per_s": 2.9, "lifetime_ps": 33, "percent_of_heat": 1.1}], "heat_capacity_weighted_anharmonic_linewidth_percent_of_frequency": 4.1, "cubic_forces_at_classical_thermal_displacements_percent_of_harmonic": 24, "four_phonon_percent_of_heat_carrying_phonons_scattering": 12, "tunnelling_percent_of_conductivity": 5}, "structure": {"cell": {"a": 3.751, "c": 9.421}, "sites": [["Al", "1a", 0, 0, 0], ["Al", "1b", "1/3", "2/3", 0.4106], ["Se", "1a", 0, 0, 0.2471], ["Se", "1b", "1/3", "2/3", 0.8849], ["Se", "1c", "2/3", "1/3", 0.5415]], "relaxed_in": "r²SCAN+rVV10", "starting_structure": "a calculated one from the Alexandria database"}, "ground_state": {"method": "r²SCAN+rVV10", "program": "dft", "energy_above_hull_meV_per_atom": 22, "magnetic_order": "none"}, "notes_on_the_results": {"notes": ["The conductivity would be 14% higher without four-phonon scattering, and 5% lower in the relaxation-time approximation.", "Our own correction for the longest sound waves, which phono3py's mesh samples poorly, gives 6% of the conductivity.", "The grains' walls are taken to scatter every phonon. The conductivity in grains includes 0.17 W/(m K) of tunnelling, which was calculated again with the walls' scattering added to the modes' widths. The values by axis within one grain include tunnelling.", "Tunnelling isn't calculated again for the mean values without four-phonon scattering and with one isotope of each element, but is held at 0.17 W/(m K).", "By the fitted force constants, the lowest optical mode at Γ is 47 cm⁻¹, moving the atoms mostly perpendicular to c, with 76% of its kinetic energy on Se (47% on Se2 and 22% on Se3) and 24% on Al (15% on Al1); and the lowest mode of the waves that double the cell, at A, is 20 cm⁻¹, moving the atoms mostly perpendicular to c, with 82% of its kinetic energy on Se (30% on Se1 and 28% on Se3) and 18% on Al. Under 40 cm⁻¹ the fit can be off by tens of cm⁻¹, and can hide a weak instability. A mode can be low because its atoms are heavy, so these shares needn't show which atom is held most loosely.", "At 600 K its phonons are strongly damped. Heat then also shifts their frequencies, which is left out, and can change the value by a third or more.", "A separate calculation of its harmonic spectrum, by frozen waves, found no imaginary mode at its own wavevectors.", "The remaining notes are on the crystal's structure and ground state.", "The crystal's relaxation began in space group Cm with 5 atoms in the primitive cell, and ended within 0.03 Å of the higher symmetry of space group P3m1.", "The crystal lies 22 meV per atom above another structure of this formula, one built by analogy with a form of GaCrSe₃, in space group Pnma.", "Another structure of this formula, a measured one (COD 2310488) in space group Cc, lies 16 meV per atom below the crystal."]}, "run_times": {"this_property": ["Drawing of randomly displaced supercells: 1 s on 4 vCPUs (AMD EPYC).", "r²SCAN+rVV10 single point, 68 runs: from 5 s (30 atoms, 12 k-points) to 39 s (30 atoms, 36 k-points) on 16 vCPUs, summing to 12 min.", "r²SCAN+rVV10 single point, 102 runs: from 14 s (20 atoms, 15 k-points) to 38 s (25 atoms, 12 k-points) on 4 vCPUs (Intel Xeon), summing to 42 min.", "r²SCAN DFPT permittivity and Born charges with their ground state (5 atoms, 120 k-points, further k-points of its own for the field's response): 16 s on 16 vCPUs (AMD EPYC).", "phono3py and FourPhonon, phonon Boltzmann transport with three-phonon scattering and randomly sampled four-phonon processes, after a fit of force constants to given forces (5 atoms, 2,527 three-phonon q-points): 4.0 min on 16 vCPUs (AMD EPYC).", "Together these used 7.0 vCPU-hours."]}}